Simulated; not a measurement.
{"formula": "TaSi2", "space_group": "P6_222", "property": "dilute substitutional solute", "of": {"solute": "In"}, "method": {"name": "r²SCAN supercell, relaxed in a fixed cell and corrected for its strain", "program": "dft", "known_error": "In pure non-magnetic metals, plain r²SCAN missed 22 measured heats of solution by 0.13 eV on average and up to 0.5, 32 changes of volume by 0.6 Å³ and up to 3.8, with transition metals' the worst, and 18 bindings with a vacancy by 0.07 eV and up to 0.2, and all three heats at saturation were 0.3 to 0.7 eV too high; no compound was checked."}, "notes": ["One atom of In took the place of one of Si or Ta in a supercell of 72 atoms that repeats every 9.6 Å, and the atoms were relaxed in the fixed cell. Each of two unlike sites was calculated.", "No site between the atoms was calculated. Each relaxation kept its starting symmetry, so a lower form with less would have been missed. Zero-point motion and the entropy of vibrations are left out.", "The values leave out spin–orbit coupling."], "caution": "Some of these results are doubtful; see the notes after them.", "structure": {"cell": {"a": 4.78, "c": 6.555}, "sites": [["Ta", "3c", 0.5, 0, 0], ["Si", "6i", 0.1583, 0.3166, 0]], "relaxed_in": "r²SCAN", "starting_structure": "a calculated one from the Materials Project"}, "values": {"replaces": "Si", "heat_of_solution_from_its_element_eV": 1.63, "chemical_potential_of_the_replaced_atom_for_that_heat_from_its_element_eV": -0.22, "heat_of_solution_at_saturation_eV": 1.63, "change_of_volume_Å3_per_solute_atom": 9.5, "strongest_binding_with_a_neighbouring_vacancy_that_is_not_rare_at_that_chemical_potential_eV": 0.21, "that_vacancy_is_of": "Si"}, "ground_state": {"method": "r²SCAN", "program": "dft", "energy_above_hull_meV_per_atom": 0, "magnetic_order": "none"}, "notes_on_the_results": {"notes": ["Its heat of solution on Si is 1.63 eV, counted from tetragonal In (space group I4/mmm). That is for the growth of the host that favours the solute most, with a chemical potential, counted from the element at 0 K, of −0.22 eV for Si, in equilibrium with solid Ta₅Si₃ from the Materials Project. It would be 3.80 eV on Ta, in the growth that favours each. So those differences aren't site preferences. In a growth in which the host is poorest in Si, the In prefers the site of Si to that of Ta by 2.62 eV. In a growth in which the host is poorest in Ta, the In prefers the site of Si to that of Ta by 1.95 eV. None of the compounds of In that were calculated would form first in that growth, so the heat at saturation is the same. The higher that is, the less dissolves.", "Relaxing moves the nearest atoms: 5 Si by 0.05 Å outwards on average; 5 Ta by 0.09 Å outwards on average. By the cell's stress and the host's bulk modulus, each atom of In would swell the crystal by 9.5 Å³, or 66% of a mean atom's volume. For the fixed cell's strain, 0.03 eV has been taken off its energy there. For so large a misfit, larger cells changed the heats by up to 0.2 eV in our tests. No moment was put on the solute.", "Its binding energy with a vacancy of Si at 2.55 Å is 0.21 eV, so they attract. There the In, which is on Si, moves 0.23 Å towards the empty site. With other neighbours it is 0.62 eV for Ta at 2.60 Å, 0.42 eV for Ta at 2.73 Å, 0.39 eV for Ta at 2.83 Å and 0.11 eV for Si at 2.62 Å, and no more for the rest. Each is counted from the solute and the vacancy in cells of their own, with every cell corrected for its strain. A lone vacancy takes 1.79 eV on Si and 2.57 eV on Ta, in the growth for which the heat of solution is given. A kind that takes over 0.3 eV more than the cheapest is rare, and its binding doesn't count."]}, "run_times": {"this_property": ["Choice of a supercell: 3 s on 16 vCPUs (AMD EPYC).", "r²SCAN single point, 3 runs (9 atoms, 1,440 k-points): 17 to 19 s each on 4 vCPUs (AMD EPYC), summing to 53 s.", "r²SCAN single point, 20 runs: from 62 s (72 atoms, 18 k-points, spin-polarised) to 6.9 min (71 atoms, 180 k-points) on 16 vCPUs, summing to 56 min.", "r²SCAN relaxation in a fixed cell, 20 runs (18 k-points): from 38 s (72 atoms, 4 steps) to 78 s (71 atoms, 6 steps) on 16 vCPUs (AMD EPYC), summing to 19 min.", "Together these used 20 vCPU-hours.", "Its runs, timed or not, include those on the perfect crystal, but not any shared ones behind its elements' energies and its competing phases."]}}